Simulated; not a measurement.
{"series": "on hydroxylated α-Al₂O₃(0001), with 15.3 bridging OH per nm²: first SiHL₃ binds at O–H and loses L as HL; and in this step H₂O replaces the grafted group's L with OH, releasing HL", "what_changes": "the ligand L", "about": "These values are gathered from the members' own records, and the series may have further members that aren't given here. A pair of members is compared in the methods that have both. The methods disagree on it if two put it in opposite orders, each by more than any stated margin, and it's otherwise too close to tell if one is within that margin. Signs are counted likewise. A percentage is null where the mean size is within the margin. Agreement between methods doesn't show that they're right.", "quantities": [{"quantity": "the barrier from the lowest earlier minimum on the surface to the saddle, in eV", "methods_and_checks": ["Plane-wave PAW DFT on slabs in VASP 6.6.1, with no zero-point terms. A learned potential proposed the structures, r²SCAN+rVV10 converged them, and any other method is a single point on those. This sort of step missed our check against measurements. Against 4 measured apparent activation energies, of silanes with silica's OH and of water with Al–CH₃, with zero-point terms added, r²SCAN+rVV10 was off by 0.27 eV on average (31% of their mean size), and too low in 2. On the same structures the error was 0.26 eV (30%) in HSE06-D3(BJ), 0.28 eV (33%) in rev-vdW-DF2, 0.48 eV (56%) in RPBE. Of 5 differences over 0.3 eV between those cases, r²SCAN+rVV10 had the right sign in 3, and was off by 0.45 eV (55%) on average. One reference was measured in supercritical CO₂, and one is our slope through two measured rates. No barrier of a metal precursor, or on a nitride, was checked. As a rough test of energies, one molecule's ligand exchanges in r²SCAN+rVV10 released this share of a whole cycle's measured heat, which includes the film's condensation: 72% for Al₂O₃. These checks, and any counts of repeated searches, are from calculations in our DFT code, another code. On our DFT code's structures for 81 cases, VASP's barriers and energies differed from that code's by a mean 0.016 eV in r²SCAN+rVV10 (1.4% of their mean size), by 0.009 eV or less in HSE06-D3(BJ) and RPBE (under 1%), and by 0.031 eV in rev-vdW-DF2 (3%). In the 38 quickest of 64 cases that were repeated whole, r²SCAN+rVV10's values differed by a median 0.013 eV (1%). But three of those searches ended with another path or site, and had values up to fourfold, or 1.5 eV, apart. RPBE has no dispersion term, so can put a state that dispersion binds, as it does a large adsorbed molecule, far too high. The methods' agreement is therefore also counted without it."], "members": [{"member": "Cl", "r²SCAN+rVV10": 0.54, "HSE06-D3(BJ)": 0.46, "rev-vdW-DF2": 0.51, "RPBE": 0.61}, {"member": "NMe₂", "note": "Its own record lists a doubt.", "r²SCAN+rVV10": 1.93, "HSE06-D3(BJ)": 2.01, "rev-vdW-DF2": 1.82, "RPBE": 1.88}], "agreement": {"margin": 0.03, "all methods but RPBE": {"on_each_member's_sign": {"agree": 2, "disagree": 0}, "on_each_pair's_order": {"agree": 1, "disagree": 0}}, "all methods": {"on_each_member's_sign": {"agree": 2, "disagree": 0}, "on_each_pair's_order": {"agree": 1, "disagree": 0}}, "HSE06-D3(BJ) against r²SCAN+rVV10": {"on_each_member's_sign": {"agree": 2, "disagree": 0}, "on_each_pair's_order": {"agree": 1, "disagree": 0}, "mean_difference": 0.0, "mean_absolute_difference_as_percent_of_the_mean_size": 6.5, "mean_absolute_difference_in_changes_between_members_as_percent_of_their_mean_size": 11.5}, "rev-vdW-DF2 against r²SCAN+rVV10": {"on_each_member's_sign": {"agree": 2, "disagree": 0}, "on_each_pair's_order": {"agree": 1, "disagree": 0}, "mean_difference": -0.07, "mean_absolute_difference_as_percent_of_the_mean_size": 5.7, "mean_absolute_difference_in_changes_between_members_as_percent_of_their_mean_size": 5.8}, "RPBE against r²SCAN+rVV10": {"on_each_member's_sign": {"agree": 2, "disagree": 0}, "on_each_pair's_order": {"agree": 1, "disagree": 0}, "mean_difference": 0.01, "mean_absolute_difference_as_percent_of_the_mean_size": 4.9, "mean_absolute_difference_in_changes_between_members_as_percent_of_their_mean_size": 8.6}}}, {"quantity": "the largest rise on the whole way from the reactants to the products, any desorption included, in eV", "methods_and_checks": ["Plane-wave PAW DFT on slabs in VASP 6.6.1, with no zero-point terms. A learned potential proposed the structures, r²SCAN+rVV10 converged them, and any other method is a single point on those. This sort of step missed our check against measurements. Against 4 measured apparent activation energies, of silanes with silica's OH and of water with Al–CH₃, with zero-point terms added, r²SCAN+rVV10 was off by 0.27 eV on average (31% of their mean size), and too low in 2. On the same structures the error was 0.26 eV (30%) in HSE06-D3(BJ), 0.28 eV (33%) in rev-vdW-DF2, 0.48 eV (56%) in RPBE. Of 5 differences over 0.3 eV between those cases, r²SCAN+rVV10 had the right sign in 3, and was off by 0.45 eV (55%) on average. One reference was measured in supercritical CO₂, and one is our slope through two measured rates. No barrier of a metal precursor, or on a nitride, was checked. As a rough test of energies, one molecule's ligand exchanges in r²SCAN+rVV10 released this share of a whole cycle's measured heat, which includes the film's condensation: 72% for Al₂O₃. These checks, and any counts of repeated searches, are from calculations in our DFT code, another code. On our DFT code's structures for 81 cases, VASP's barriers and energies differed from that code's by a mean 0.016 eV in r²SCAN+rVV10 (1.4% of their mean size), by 0.009 eV or less in HSE06-D3(BJ) and RPBE (under 1%), and by 0.031 eV in rev-vdW-DF2 (3%). In the 38 quickest of 64 cases that were repeated whole, r²SCAN+rVV10's values differed by a median 0.013 eV (1%). But three of those searches ended with another path or site, and had values up to fourfold, or 1.5 eV, apart. RPBE has no dispersion term, so can put a state that dispersion binds, as it does a large adsorbed molecule, far too high. The methods' agreement is therefore also counted without it."], "members": [{"member": "Cl", "r²SCAN+rVV10": 0.59, "HSE06-D3(BJ)": 0.68, "rev-vdW-DF2": 0.57, "RPBE": 0.61}, {"member": "NMe₂", "note": "Its own record lists a doubt.", "r²SCAN+rVV10": 1.93, "HSE06-D3(BJ)": 2.01, "rev-vdW-DF2": 1.82, "RPBE": 1.88}], "agreement": {"margin": 0.03, "all methods but RPBE": {"on_each_member's_sign": {"agree": 2, "disagree": 0}, "on_each_pair's_order": {"agree": 1, "disagree": 0}}, "all methods": {"on_each_member's_sign": {"agree": 2, "disagree": 0}, "on_each_pair's_order": {"agree": 1, "disagree": 0}}, "HSE06-D3(BJ) against r²SCAN+rVV10": {"on_each_member's_sign": {"agree": 2, "disagree": 0}, "on_each_pair's_order": {"agree": 1, "disagree": 0}, "mean_difference": 0.085, "mean_absolute_difference_as_percent_of_the_mean_size": 6.7, "mean_absolute_difference_in_changes_between_members_as_percent_of_their_mean_size": 0.7}, "rev-vdW-DF2 against r²SCAN+rVV10": {"on_each_member's_sign": {"agree": 2, "disagree": 0}, "on_each_pair's_order": {"agree": 1, "disagree": 0}, "mean_difference": -0.065, "mean_absolute_difference_as_percent_of_the_mean_size": 5.2, "mean_absolute_difference_in_changes_between_members_as_percent_of_their_mean_size": 6.7}, "RPBE against r²SCAN+rVV10": {"on_each_member's_sign": {"agree": 2, "disagree": 0}, "on_each_pair's_order": {"agree": 1, "disagree": 0}, "mean_difference": -0.015, "mean_absolute_difference_as_percent_of_the_mean_size": 2.8, "mean_absolute_difference_in_changes_between_members_as_percent_of_their_mean_size": 5.2}}}, {"quantity": "the saddle's energy from the gas, in eV", "methods_and_checks": ["Plane-wave PAW DFT on slabs in VASP 6.6.1, with no zero-point terms. A learned potential proposed the structures, r²SCAN+rVV10 converged them, and any other method is a single point on those. This sort of step missed our check against measurements. Against 4 measured apparent activation energies, of silanes with silica's OH and of water with Al–CH₃, with zero-point terms added, r²SCAN+rVV10 was off by 0.27 eV on average (31% of their mean size), and too low in 2. On the same structures the error was 0.26 eV (30%) in HSE06-D3(BJ), 0.28 eV (33%) in rev-vdW-DF2, 0.48 eV (56%) in RPBE. Of 5 differences over 0.3 eV between those cases, r²SCAN+rVV10 had the right sign in 3, and was off by 0.45 eV (55%) on average. One reference was measured in supercritical CO₂, and one is our slope through two measured rates. No barrier of a metal precursor, or on a nitride, was checked. As a rough test of energies, one molecule's ligand exchanges in r²SCAN+rVV10 released this share of a whole cycle's measured heat, which includes the film's condensation: 72% for Al₂O₃. These checks, and any counts of repeated searches, are from calculations in our DFT code, another code. On our DFT code's structures for 81 cases, VASP's barriers and energies differed from that code's by a mean 0.016 eV in r²SCAN+rVV10 (1.4% of their mean size), by 0.009 eV or less in HSE06-D3(BJ) and RPBE (under 1%), and by 0.031 eV in rev-vdW-DF2 (3%). In the 38 quickest of 64 cases that were repeated whole, r²SCAN+rVV10's values differed by a median 0.013 eV (1%). But three of those searches ended with another path or site, and had values up to fourfold, or 1.5 eV, apart. RPBE has no dispersion term, so can put a state that dispersion binds, as it does a large adsorbed molecule, far too high. The methods' agreement is therefore also counted without it."], "members": [{"member": "Cl", "r²SCAN+rVV10": -0.16, "HSE06-D3(BJ)": -0.19, "rev-vdW-DF2": -0.14, "RPBE": 0.38}, {"member": "NMe₂", "note": "Its own record lists a doubt.", "r²SCAN+rVV10": 1.22, "HSE06-D3(BJ)": 1.35, "rev-vdW-DF2": 1.16, "RPBE": 1.61}], "agreement": {"margin": 0.03, "all methods but RPBE": {"on_each_member's_sign": {"agree": 2, "disagree": 0}, "on_each_pair's_order": {"agree": 1, "disagree": 0}}, "all methods": {"on_each_member's_sign": {"agree": 1, "disagree": 1}, "on_each_pair's_order": {"agree": 1, "disagree": 0}}, "HSE06-D3(BJ) against r²SCAN+rVV10": {"on_each_member's_sign": {"agree": 2, "disagree": 0}, "on_each_pair's_order": {"agree": 1, "disagree": 0}, "mean_difference": 0.05, "mean_absolute_difference_as_percent_of_the_mean_size": 11.6, "mean_absolute_difference_in_changes_between_members_as_percent_of_their_mean_size": 11.6}, "rev-vdW-DF2 against r²SCAN+rVV10": {"on_each_member's_sign": {"agree": 2, "disagree": 0}, "on_each_pair's_order": {"agree": 1, "disagree": 0}, "mean_difference": -0.02, "mean_absolute_difference_as_percent_of_the_mean_size": 5.8, "mean_absolute_difference_in_changes_between_members_as_percent_of_their_mean_size": 5.8}, "RPBE against r²SCAN+rVV10": {"on_each_member's_sign": {"agree": 1, "disagree": 1}, "on_each_pair's_order": {"agree": 1, "disagree": 0}, "mean_difference": 0.465, "mean_absolute_difference_as_percent_of_the_mean_size": 67.4, "mean_absolute_difference_in_changes_between_members_as_percent_of_their_mean_size": 10.9}}}, {"quantity": "the adsorption energy, in eV", "methods_and_checks": ["Plane-wave PAW DFT on slabs in VASP 6.6.1, with no zero-point terms. A learned potential proposed the structures, r²SCAN+rVV10 converged them, and any other method is a single point on those. This sort of step missed our check against measurements. Against 4 measured apparent activation energies, of silanes with silica's OH and of water with Al–CH₃, with zero-point terms added, r²SCAN+rVV10 was off by 0.27 eV on average (31% of their mean size), and too low in 2. On the same structures the error was 0.26 eV (30%) in HSE06-D3(BJ), 0.28 eV (33%) in rev-vdW-DF2, 0.48 eV (56%) in RPBE. Of 5 differences over 0.3 eV between those cases, r²SCAN+rVV10 had the right sign in 3, and was off by 0.45 eV (55%) on average. One reference was measured in supercritical CO₂, and one is our slope through two measured rates. No barrier of a metal precursor, or on a nitride, was checked. As a rough test of energies, one molecule's ligand exchanges in r²SCAN+rVV10 released this share of a whole cycle's measured heat, which includes the film's condensation: 72% for Al₂O₃. These checks, and any counts of repeated searches, are from calculations in our DFT code, another code. On our DFT code's structures for 81 cases, VASP's barriers and energies differed from that code's by a mean 0.016 eV in r²SCAN+rVV10 (1.4% of their mean size), by 0.009 eV or less in HSE06-D3(BJ) and RPBE (under 1%), and by 0.031 eV in rev-vdW-DF2 (3%). In the 38 quickest of 64 cases that were repeated whole, r²SCAN+rVV10's values differed by a median 0.013 eV (1%). But three of those searches ended with another path or site, and had values up to fourfold, or 1.5 eV, apart. RPBE has no dispersion term, so can put a state that dispersion binds, as it does a large adsorbed molecule, far too high. The methods' agreement is therefore also counted without it."], "members": [{"member": "Cl", "r²SCAN+rVV10": -0.7, "HSE06-D3(BJ)": -0.65, "rev-vdW-DF2": -0.65, "RPBE": -0.24}, {"member": "NMe₂", "note": "Its own record lists a doubt.", "r²SCAN+rVV10": -0.7, "HSE06-D3(BJ)": -0.66, "rev-vdW-DF2": -0.66, "RPBE": -0.27}], "agreement": {"margin": 0.03, "all methods but RPBE": {"on_each_member's_sign": {"agree": 2, "disagree": 0}, "on_each_pair's_order": {"agree": 0, "disagree": 0, "too_close_to_tell": 1}}, "all methods": {"on_each_member's_sign": {"agree": 2, "disagree": 0}, "on_each_pair's_order": {"agree": 0, "disagree": 0, "too_close_to_tell": 1}}, "HSE06-D3(BJ) against r²SCAN+rVV10": {"on_each_member's_sign": {"agree": 2, "disagree": 0}, "on_each_pair's_order": {"agree": 0, "disagree": 0, "too_close_to_tell": 1}, "mean_difference": 0.045, "mean_absolute_difference_as_percent_of_the_mean_size": 6.4, "mean_absolute_difference_in_changes_between_members_as_percent_of_their_mean_size": null}, "rev-vdW-DF2 against r²SCAN+rVV10": {"on_each_member's_sign": {"agree": 2, "disagree": 0}, "on_each_pair's_order": {"agree": 0, "disagree": 0, "too_close_to_tell": 1}, "mean_difference": 0.045, "mean_absolute_difference_as_percent_of_the_mean_size": 6.4, "mean_absolute_difference_in_changes_between_members_as_percent_of_their_mean_size": null}, "RPBE against r²SCAN+rVV10": {"on_each_member's_sign": {"agree": 2, "disagree": 0}, "on_each_pair's_order": {"agree": 0, "disagree": 0, "too_close_to_tell": 1}, "mean_difference": 0.445, "mean_absolute_difference_as_percent_of_the_mean_size": 63.6, "mean_absolute_difference_in_changes_between_members_as_percent_of_their_mean_size": null}}}, {"quantity": "the reaction energy, in eV", "methods_and_checks": ["Plane-wave PAW DFT on slabs in VASP 6.6.1, with no zero-point terms. A learned potential proposed the structures, r²SCAN+rVV10 converged them, and any other method is a single point on those. This sort of step missed our check against measurements. Against 4 measured apparent activation energies, of silanes with silica's OH and of water with Al–CH₃, with zero-point terms added, r²SCAN+rVV10 was off by 0.27 eV on average (31% of their mean size), and too low in 2. On the same structures the error was 0.26 eV (30%) in HSE06-D3(BJ), 0.28 eV (33%) in rev-vdW-DF2, 0.48 eV (56%) in RPBE. Of 5 differences over 0.3 eV between those cases, r²SCAN+rVV10 had the right sign in 3, and was off by 0.45 eV (55%) on average. One reference was measured in supercritical CO₂, and one is our slope through two measured rates. No barrier of a metal precursor, or on a nitride, was checked. As a rough test of energies, one molecule's ligand exchanges in r²SCAN+rVV10 released this share of a whole cycle's measured heat, which includes the film's condensation: 72% for Al₂O₃. These checks, and any counts of repeated searches, are from calculations in our DFT code, another code. On our DFT code's structures for 81 cases, VASP's barriers and energies differed from that code's by a mean 0.016 eV in r²SCAN+rVV10 (1.4% of their mean size), by 0.009 eV or less in HSE06-D3(BJ) and RPBE (under 1%), and by 0.031 eV in rev-vdW-DF2 (3%). In the 38 quickest of 64 cases that were repeated whole, r²SCAN+rVV10's values differed by a median 0.013 eV (1%). But three of those searches ended with another path or site, and had values up to fourfold, or 1.5 eV, apart. RPBE has no dispersion term, so can put a state that dispersion binds, as it does a large adsorbed molecule, far too high. The methods' agreement is therefore also counted without it."], "members": [{"member": "Cl", "r²SCAN+rVV10": -0.3, "HSE06-D3(BJ)": -0.21, "rev-vdW-DF2": -0.25, "RPBE": -0.17}, {"member": "NMe₂", "note": "Its own record lists a doubt.", "r²SCAN+rVV10": -0.71, "HSE06-D3(BJ)": -0.64, "rev-vdW-DF2": -0.63, "RPBE": -1.13}], "agreement": {"margin": 0.03, "all methods but RPBE": {"on_each_member's_sign": {"agree": 2, "disagree": 0}, "on_each_pair's_order": {"agree": 1, "disagree": 0}}, "all methods": {"on_each_member's_sign": {"agree": 2, "disagree": 0}, "on_each_pair's_order": {"agree": 1, "disagree": 0}}, "HSE06-D3(BJ) against r²SCAN+rVV10": {"on_each_member's_sign": {"agree": 2, "disagree": 0}, "on_each_pair's_order": {"agree": 1, "disagree": 0}, "mean_difference": 0.08, "mean_absolute_difference_as_percent_of_the_mean_size": 15.8, "mean_absolute_difference_in_changes_between_members_as_percent_of_their_mean_size": 4.9}, "rev-vdW-DF2 against r²SCAN+rVV10": {"on_each_member's_sign": {"agree": 2, "disagree": 0}, "on_each_pair's_order": {"agree": 1, "disagree": 0}, "mean_difference": 0.065, "mean_absolute_difference_as_percent_of_the_mean_size": 12.9, "mean_absolute_difference_in_changes_between_members_as_percent_of_their_mean_size": 7.3}, "RPBE against r²SCAN+rVV10": {"on_each_member's_sign": {"agree": 2, "disagree": 0}, "on_each_pair's_order": {"agree": 1, "disagree": 0}, "mean_difference": -0.145, "mean_absolute_difference_as_percent_of_the_mean_size": 54.5, "mean_absolute_difference_in_changes_between_members_as_percent_of_their_mean_size": 134.1}}}]}